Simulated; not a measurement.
{"title": "First ligand exchange, on hydroxylated rutile SnO₂(110), with 4.7 terminal OH and 4.7 bridging OH per nm²: SnMe₄ binds at O–H and loses Me as CH₄", "sort": "first ligand exchange", "process": "Steps of this sort occur in a precursor's half-cycle of atomic layer deposition. These molecules and this surface are one of many combinations that were calculated for comparison, and need not be a working process.", "equation": "O–H* + SnMe₄ → O–SnMe₃* + CH₄", "notation": "A star marks what is bound to the surface. Me is methyl.", "surface": "hydroxylated rutile SnO₂(110), with 4.7 terminal OH and 4.7 bridging OH per nm²", "molecules": ["SnMe₄, tetramethyltin", "CH₄, methane"], "series": [{"series": "on several surfaces: SnMe₄ binds at X–H and loses Me as CH₄", "what_changes": "the surface", "here": "hydroxylated rutile SnO₂(110), with 4.7 terminal OH and 4.7 bridging OH per nm²"}, {"series": "on hydroxylated rutile SnO₂(110), with 4.7 terminal OH and 4.7 bridging OH per nm²: SnL₄ binds at O–H and loses L as HL", "what_changes": "the ligand L", "here": "Me"}, {"series": "on hydroxylated rutile SnO₂(110), with 4.7 terminal OH and 4.7 bridging OH per nm²: a precursor of Sn binds at O–H and loses Me as CH₄", "what_changes": "the rest of the precursor", "here": "SnMe₄"}, {"series": "on hydroxylated rutile SnO₂(110), with 4.7 terminal OH and 4.7 bridging OH per nm²: SnMe₄ loses one Me after another, the first as it arrives from the gas", "what_changes": "the number of ligands already lost", "here": 0}], "method": {"slab": "The slab was cut from the bulk crystal, with 4 trilayers, of which the lowest 2 are held. Water was split on it, at places that were sought with the learned potential PET-MAD and ranked in r²SCAN+rVV10. Its back has the same ending, which is held too. The cell has r²SCAN+rVV10's own lattice constants. Binding on this face changes with the number of layers. On the bare slab, split water is bound about 0.1 eV (6%) more weakly than with five or six. For this record DFT relaxed all but the 90 held atoms of the slab's 180 (Sn₄₈H₂₄O₁₀₈), in a periodic cell of 11.71 by 11.71 Å at 70° (1.29 nm²) that is 32.5 Å high.", "dft": "Plane-wave PAW DFT in our DFT code, with a cutoff of 540 eV (around which the plane waves fade out), the Γ point alone, Gaussian smearing of 0.01 eV and a dipole correction. Each gas is one molecule in a box, at the same cutoff. Structures were converged on r²SCAN+rVV10's own forces, to 0.03 eV/Å unless a doubt says otherwise, by our optimiser, in which a learned potential only chooses the next point. Each energy is then a single point with a search for lower electronic states, magnetic ones included. The values in HSE06-D3(BJ), rev-vdW-DF2, RPBE and ωB97M-V are such single points on r²SCAN+rVV10's structures, and not those methods' own minima or saddles. RPBE has no dispersion term, so can put a state that dispersion binds, as it does a large adsorbed molecule, far too high.", "search": "Paths were searched with the potential PET-MAD (PET-MAD-S 1.6, learned from r²SCAN without spin), with D3(BJ) added. From 28 choices of reacting atoms it relaxed 205 poses with the bonds half made, tried to climb from 32 of them to saddles, and drove the bonds from 20 other starts, and found 26 paths, repeats included. The choices were of these sorts: at an OH bonded to one Sn, with that group's own hydrogen; at an OH bonded to two Sn, with that group's own hydrogen; at an OH bonded to two Sn, with the proton of a neighbour, an OH bonded to one Sn; at an OH bonded to one Sn, with the proton of a neighbour, an OH bonded to one Sn; at an OH bonded to one Sn, with the proton of a neighbour, an OH bonded to two Sn; at an OH bonded to two Sn, with the proton of a neighbour, an OH bonded to two Sn; at an OH bonded to two Sn, with that group's own hydrogen, from a start that also touches an OH bonded to one Sn; at an OH bonded to one Sn, with that group's own hydrogen, from a start that also touches an OH bonded to two Sn; and 3 more. A second learned potential made 188 further searches for saddles and relaxed 200 poses of the adsorbed gas. The path that is given began as the second potential's proposal. 9 of the lowest paths were then tried in DFT. The record gives one that runs downhill from the gas if there is one, and otherwise the lowest, preferring those without side reactions. Each saddle has a negative curvature in DFT, and was followed down on both sides. A lower path, or another reaction altogether, may exist. Any barrier between the gas and the path's start wasn't searched for in DFT.", "zero_point_terms": "They are harmonic, from the vibrations of 12 atoms at and around the reacting bonds, with all the others held. Each is for r²SCAN+rVV10's own states, and needn't suit a method whose value is between others. None is given for a value whose free molecule isn't wholly among those atoms.", "warnings": "The optimiser's points go through the program's interface for dynamics, which can warn of a trajectory's energy whenever the search jumps to an unrelated structure. A real change of electronic state at a given structure shows against its single point, and is then listed as a doubt."}, "known_errors": ["This sort of step missed our check against measurements. Against 4 measured apparent activation energies, of silanes with silica's OH and of water with Al–CH₃, with zero-point terms added, r²SCAN+rVV10 was off by 0.27 eV on average (31% of their mean size), and too low in 2. On the same structures the error was 0.26 eV (30%) in HSE06-D3(BJ), 0.28 eV (33%) in rev-vdW-DF2, 0.48 eV (56%) in RPBE. Of 5 differences over 0.3 eV between those cases, r²SCAN+rVV10 had the right sign in 3, and was off by 0.45 eV (55%) on average. One reference was measured in supercritical CO₂, and one is our slope through two measured rates. No barrier of a metal precursor, or on a nitride, was checked. As a rough test of energies, one molecule's ligand exchanges in r²SCAN+rVV10 released this share of a whole cycle's measured heat, which includes the film's condensation: 72% for Al₂O₃.", "In 97 random steps of this kind, searched with one potential, a second search with twice the tries found a path more than 0.1 eV lower, or one with no barrier, in 16, where barriers averaged 0.9 eV. Three slower ones hadn't ended, and neither search can find a mechanism that wasn't among its routes.", "On our structures, mostly of non-metals, VASP's single points repeated 133 of r²SCAN+rVV10's barriers to 0.008 eV on average (1% of their mean size), and 159 reaction energies to 0.012 eV (1%). A finer k-mesh moved such values by under 0.01 eV on average (under 1%), and by 0.17 eV at most.", "Energies are electronic ones, extrapolated to no smearing, with no zero-point, thermal or entropy terms and no spin–orbit coupling. They hold for this slab and coverage, and the slab's size wasn't varied for this case."], "reacting_bonds": {"site_and_mechanism": "at an OH bonded to two Sn, with that group's own hydrogen", "bonds_to_form": ["H167–C186", "Sn181–O161"], "bonds_to_break": ["O161–H167", "Sn181–C186"]}, "outcome": "One saddle was found on the path.", "values": [{"quantity": "barrier", "definition": "The energy of the saddle less that of the path's start.", "eV": {"r²SCAN+rVV10": 1.19, "HSE06-D3(BJ)": 1.25, "rev-vdW-DF2": 1.19, "RPBE": 1.54, "ωB97M-V": 1.38}, "agreement": "The slab's 4 methods with dispersion span 0.19 eV, or 16% of r²SCAN+rVV10's value.", "zero_point_term_to_add_eV": {"r²SCAN+rVV10": -0.15}}, {"quantity": "saddle's energy from the gas", "definition": "The energy of the saddle less that of the reactants apart. It's negative where the saddle lies below the gas's level.", "eV": {"r²SCAN+rVV10": 0.71, "HSE06-D3(BJ)": 0.7, "rev-vdW-DF2": 0.82, "RPBE": 1.89, "ωB97M-V": 0.89}, "agreement": "The slab's 4 methods with dispersion agree on the sign, and span 0.19 eV, or 27% of r²SCAN+rVV10's value. RPBE, without dispersion, has the same sign as r²SCAN+rVV10."}, {"quantity": "reverse barrier", "definition": "The energy of the saddle less that of the path's end.", "eV": {"r²SCAN+rVV10": 2.01, "HSE06-D3(BJ)": 2.06, "rev-vdW-DF2": 1.9, "RPBE": 1.88, "ωB97M-V": 2.24}, "agreement": "The slab's 4 methods with dispersion span 0.34 eV, or 17% of r²SCAN+rVV10's value.", "zero_point_term_to_add_eV": {"r²SCAN+rVV10": -0.12}}, {"quantity": "largest rise", "definition": "Each method's own largest rise from one state to a later one, between the reactants and the products, among the states that it calculated. In r²SCAN+rVV10 it's from the path's start to the saddle.", "eV": {"r²SCAN+rVV10": 1.19, "HSE06-D3(BJ)": 1.25, "rev-vdW-DF2": 1.19, "RPBE": 1.89, "ωB97M-V": 1.38}, "agreement": "The slab's 4 methods with dispersion span 0.19 eV, or 16% of r²SCAN+rVV10's value.", "zero_point_term_to_add_eV": {"r²SCAN+rVV10": -0.15}}, {"quantity": "adsorption energy", "definition": "The energy of the path's start less that of the reactants apart. It's negative where the gas binds, before it reacts. Only places near the reacting sites were searched.", "eV": {"r²SCAN+rVV10": -0.48, "HSE06-D3(BJ)": -0.55, "rev-vdW-DF2": -0.38, "RPBE": 0.35, "ωB97M-V": -0.49}, "agreement": "The slab's 4 methods with dispersion agree on the sign, and span 0.17 eV, or 35% of r²SCAN+rVV10's value. RPBE, without dispersion, has the opposite sign to r²SCAN+rVV10."}, {"quantity": "reaction energy", "definition": "The energy of the products apart less that of the reactants apart. It's negative where the step releases energy. The surface after was relaxed from this path's end, and may not be in its lowest form.", "eV": {"r²SCAN+rVV10": -1.11, "HSE06-D3(BJ)": -1.14, "rev-vdW-DF2": -0.91, "RPBE": -0.09, "ωB97M-V": -1.15}, "agreement": "The slab's 4 methods with dispersion agree on the sign, and span 0.24 eV, or 22% of r²SCAN+rVV10's value. RPBE, without dispersion, has the same sign as r²SCAN+rVV10."}, {"quantity": "reaction energy before anything leaves", "definition": "The energy of the path's end less that of the reactants apart.", "eV": {"r²SCAN+rVV10": -1.3, "HSE06-D3(BJ)": -1.36, "rev-vdW-DF2": -1.08, "RPBE": 0.01, "ωB97M-V": -1.35}, "agreement": "The slab's 4 methods with dispersion agree on the sign, and span 0.28 eV, or 22% of r²SCAN+rVV10's value."}, {"quantity": "desorption energy of what leaves", "definition": "The energy of the products apart less that of the path's end. It includes the surface's relaxation afterwards, and no barrier to it was searched for.", "eV": {"r²SCAN+rVV10": 0.19, "HSE06-D3(BJ)": 0.21, "rev-vdW-DF2": 0.17, "RPBE": -0.1, "ωB97M-V": 0.2}, "agreement": "The slab's 4 methods with dispersion agree on the sign, and span 0.04 eV, or 21% of r²SCAN+rVV10's value. RPBE, without dispersion, has the opposite sign to r²SCAN+rVV10.", "zero_point_term_to_add_eV": {"r²SCAN+rVV10": -0.03}}], "rate_constants": {"about": "log₁₀ of rates in s⁻¹ over one saddle at one site, by harmonic transition-state theory. Each takes its method's energies, and r²SCAN+rVV10's quantum vibrations of the atoms that the zero-point terms cover, with those under 50 cm⁻¹ raised to that. The spread is that of the methods with dispersion. It isn't the whole error, since tunnelling, other paths, anharmonic motion and the other atoms' entropy are left out. None is given where a barrier is too low for the theory, or from a molecule that the method binds by under 3kT. They haven't been checked against measurements, and aren't rates of growth or etching.", "tables": [{"of": "From the path's start over the saddle. The molecule can desorb instead, so this doesn't rank gases by how readily they react.", "rates": [{"celsius": 100, "log10_per_second": {"r²SCAN+rVV10": -1.8, "HSE06-D3(BJ)": -2.7, "rev-vdW-DF2": -1.9, "RPBE": null, "ωB97M-V": -4.4}, "spread_in_decades": 2.6}, {"celsius": 200, "log10_per_second": {"r²SCAN+rVV10": 1.2, "HSE06-D3(BJ)": 0.5, "rev-vdW-DF2": 1.1, "RPBE": null, "ωB97M-V": -0.9}, "spread_in_decades": 2.1}, {"celsius": 300, "log10_per_second": {"r²SCAN+rVV10": 3.1, "HSE06-D3(BJ)": 2.6, "rev-vdW-DF2": 3.1, "RPBE": null, "ωB97M-V": 1.4}, "spread_in_decades": 1.7}, {"celsius": 400, "log10_per_second": {"r²SCAN+rVV10": 4.5, "HSE06-D3(BJ)": 4.0, "rev-vdW-DF2": 4.5, "RPBE": null, "ωB97M-V": 3.1}, "spread_in_decades": 1.4}]}, {"of": "Backwards from the path's end over the saddle. The molecule can desorb instead, so this doesn't rank gases by how readily they react.", "rates": [{"celsius": 100, "log10_per_second": {"r²SCAN+rVV10": -14.9, "HSE06-D3(BJ)": -15.5, "rev-vdW-DF2": -13.4, "RPBE": null, "ωB97M-V": -18.0}, "spread_in_decades": 4.6}, {"celsius": 200, "log10_per_second": {"r²SCAN+rVV10": -9.6, "HSE06-D3(BJ)": -10.1, "rev-vdW-DF2": -8.4, "RPBE": null, "ωB97M-V": -12.1}, "spread_in_decades": 3.7}, {"celsius": 300, "log10_per_second": {"r²SCAN+rVV10": -6.2, "HSE06-D3(BJ)": -6.6, "rev-vdW-DF2": null, "RPBE": null, "ωB97M-V": -8.2}}, {"celsius": 400, "log10_per_second": {"r²SCAN+rVV10": null, "HSE06-D3(BJ)": -4.1, "rev-vdW-DF2": null, "RPBE": null, "ωB97M-V": null}}]}]}, "notes": ["A separate search over sites and conformers found no product of this equation alone that lies more than 0.05 eV below this path's."], "states": {"about": "All of these are r²SCAN+rVV10's, unless a key names another method. An atom's number is its place in the cell, and a bonded neighbour is any atom within about 1.3 times the sum of the covalent radii, which at a saddle can be a mere contact. Energies count from the surface before the step, with any arriving gas far away. An imaginary wavenumber is from DFT's curvature along a direction that the optimiser's model gave, so its size is a lower limit. Stiff vibrations are the harmonic ones above 1300 cm⁻¹, of the atoms around the reacting bonds alone. A slab's gap and edges are those of the whole thin slab at its k-points, surface states and underside included, so they aren't the material's own. Where a molecule has no bound empty level, its LUMO is a state of its box. The dipole is the whole cell's, and is positive where its positive end is on top.", "in_order": [{"state": "the surface before the step", "is": "a minimum", "lengths_Å": {"O161–H167": 1.0}, "stiff_vibrations_per_cm": [3002], "bonded_neighbours_Å": {"O161": "H167 1.00, Sn150 2.10, Sn147 2.11", "H167": "O161 1.00"}, "bader_charges_e": {"O161": -1.27, "H167": 0.64}, "gap_eV": {"r²SCAN+rVV10": 2.29, "HSE06-D3(BJ)": 3.39}, "band_edges_from_the_vacuum_eV": {"r²SCAN+rVV10": {"highest_filled": -7.49, "lowest_empty": -5.2}, "HSE06-D3(BJ)": {"highest_filled": -8.39, "lowest_empty": -5.0}}, "dipole_e_Å": -0.01}, {"state": "the arriving gas", "is": "a molecule of SnC₄H₁₂", "lengths_Å": {"Sn181–C186": 2.15}, "stiff_vibrations_per_cm": [1457, 1458, 3040, 3125, 3126], "bonded_neighbours_Å": {"Sn181": "C194 2.15, C190 2.15, C186 2.15, C182 2.15", "C186": "H187 1.09, H189 1.09, H188 1.09, Sn181 2.15"}, "bader_charges_e": {"Sn181": 1.61, "C186": -0.39}, "homo_lumo_gap_eV": {"r²SCAN+rVV10": 6.36, "HSE06-D3(BJ)": 6.59}}, {"state": "the path's start", "is": "a minimum", "energy_eV": -0.48, "lengths_Å": {"H167–C186": 3.11, "Sn181–O161": 3.85, "O161–H167": 1.0, "Sn181–C186": 2.16}, "stiff_vibrations_per_cm": [1455, 1457, 3001, 3039, 3122, 3133], "bonded_neighbours_Å": {"O161": "H167 1.00, Sn150 2.11, Sn147 2.11", "H167": "O161 1.00", "Sn181": "C190 2.15, C182 2.16, C186 2.16, C194 2.16", "C186": "H187 1.09, H189 1.09, H188 1.09, Sn181 2.16"}, "bader_charges_e": {"O161": -1.28, "H167": 0.64, "Sn181": 1.61, "C186": -0.4, "sum over the atoms from the gas": 0.02}, "gap_eV": {"r²SCAN+rVV10": 1.52, "HSE06-D3(BJ)": 2.26}, "dipole_e_Å": 0.04}, {"state": "the saddle", "is": "a saddle", "energy_eV": 0.71, "lengths_Å": {"H167–C186": 1.3, "Sn181–O161": 3.28, "O161–H167": 1.37, "Sn181–C186": 2.26}, "angles_deg": {"O161–H167–C186": 171, "Sn181–C186–H167": 79, "H167–O161–Sn181": 39, "C186–Sn181–O161": 54}, "imaginary_wavenumber_per_cm": 937, "stiff_vibrations_per_cm": [1361, 1379, 1439, 1526, 2544, 3043, 3123], "bonded_neighbours_Å": {"O161": "Sn147 2.04, Sn150 2.05", "H167": "C186 1.30", "Sn181": "C190 2.13, C194 2.13, C182 2.15, C186 2.26", "C186": "H188 1.09, H189 1.09, H187 1.13, H167 1.30, Sn181 2.26"}, "bader_charges_e": {"O161": -1.27, "H167": 0.44, "Sn181": 1.66, "C186": -0.65}, "gap_eV": {"r²SCAN+rVV10": 2.25, "HSE06-D3(BJ)": 3.27}, "dipole_e_Å": 0.69}, {"state": "the path's end", "is": "a minimum", "energy_eV": -1.3, "lengths_Å": {"H167–C186": 1.09, "Sn181–O161": 2.08, "O161–H167": 5.73, "Sn181–C186": 5.94}, "bonded_neighbours_Å": {"O161": "Sn147 2.07, Sn181 2.08, Sn150 2.08", "H167": "C186 1.09", "Sn181": "O161 2.08, C182 2.14, C190 2.14, C194 2.14", "C186": "H189 1.09, H188 1.09, H187 1.09, H167 1.09"}, "bader_charges_e": {"O161": -1.31, "H167": 0.02, "Sn181": 1.77, "C186": -0.01}, "gap_eV": {"r²SCAN+rVV10": 2.1, "HSE06-D3(BJ)": 2.92}, "dipole_e_Å": 0.38}, {"state": "the surface after the step", "is": "a minimum", "lengths_Å": {"Sn181–O161": 2.08}, "bonded_neighbours_Å": {"O161": "Sn181 2.08, Sn147 2.08, Sn150 2.08", "Sn181": "O161 2.08, C190 2.14, C182 2.14, C194 2.14"}, "bader_charges_e": {"O161": -1.31, "Sn181": 1.78}, "gap_eV": {"r²SCAN+rVV10": 2.08, "HSE06-D3(BJ)": 2.95}, "band_edges_from_the_vacuum_eV": {"r²SCAN+rVV10": {"highest_filled": -6.73, "lowest_empty": -4.65}, "HSE06-D3(BJ)": {"highest_filled": -7.38, "lowest_empty": -4.44}}, "dipole_e_Å": 0.39}, {"state": "the leaving gas", "is": "a molecule of CH₄", "lengths_Å": {"H167–C186": 1.09}, "bonded_neighbours_Å": {"H167": "C186 1.09", "C186": "H187 1.09, H189 1.09, H188 1.09, H167 1.09"}, "bader_charges_e": {"H167": -0.01, "C186": 0.02}, "homo_lumo_gap_eV": {"r²SCAN+rVV10": 9.74, "HSE06-D3(BJ)": 10.18}}]}, "structures": {"about": "Positions in Å of the reacting groups and the atoms that hold them, with the vacuum along +z. The slab is periodic in its plane, so two bonded atoms may be printed a cell apart. The minima and saddles are r²SCAN+rVV10's.", "the path's start": "Sn147 2.68 10.12 18.44; Sn150 5.30 11.96 18.44; O161 4.08 10.91 19.80; H167 4.62 10.16 20.21; Sn181 3.47 11.84 23.49; C182 3.21 12.33 25.57; H183 4.18 12.56 26.03; H184 2.76 11.50 26.11; H185 2.57 13.21 25.68; C186 4.73 10.10 23.32; H187 5.53 10.27 22.60; H188 4.15 9.24 22.99; H189 5.18 9.87 24.29; C190 1.53 11.43 22.64; H191 1.12 10.52 23.06; H192 0.84 12.25 22.84; H193 1.61 11.30 21.56; C194 4.35 13.53 22.49; H195 4.27 13.38 21.42; H196 3.80 14.43 22.78; H197 5.40 13.65 22.76", "the saddle": "Sn147 2.71 10.14 18.49; Sn150 5.27 11.93 18.50; O161 4.00 11.01 19.82; H167 4.19 10.53 21.08; Sn181 3.31 11.74 22.94; C182 3.63 11.44 25.05; H183 4.69 11.51 25.28; H184 3.27 10.45 25.34; H185 3.09 12.19 25.62; C186 4.38 9.89 22.20; H187 4.93 9.29 21.42; H188 3.64 9.17 22.57; H189 5.19 10.04 22.92; C190 1.27 11.39 22.45; H191 0.94 10.49 22.99; H192 0.65 12.23 22.75; H193 1.16 11.22 21.38; C194 4.38 13.45 22.27; H195 4.31 13.50 21.19; H196 3.93 14.33 22.72; H197 5.43 13.38 22.57", "the path's end": "Sn147 2.69 10.13 18.46; Sn150 5.29 11.94 18.46; O161 4.00 11.01 19.81; H167 5.11 5.72 21.74; Sn181 3.76 11.23 21.86; C182 4.58 9.55 22.90; H183 5.66 9.50 22.81; H184 4.13 8.64 22.51; H185 4.29 9.67 23.95; C186 5.86 5.72 22.53; H187 6.01 4.69 22.86; H188 5.52 6.33 23.36; H189 6.80 6.11 22.14; C190 1.65 11.22 22.20; H191 1.36 10.24 22.57; H192 1.41 11.98 22.95; H193 1.08 11.43 21.29; C194 4.70 13.10 22.29; H195 5.04 13.58 21.38; H196 3.97 13.74 22.79; H197 5.56 12.95 22.94"}, "run_times": ["search for the step's paths with the learned potential PET-MAD and D3(BJ) (197 atoms): 11,710 s on 16 vCPUs (AMD EPYC).", "first guesses at the step's saddles with the learned potential PET-MAD and D3(BJ) (197 atoms): 1,110 s on 16 vCPUs (AMD EPYC).", "searches for saddles and their ends with a learned potential, and not DFT, 3 runs (197 atoms): 61 to 318 s each on one shared H100.", "turning groups about their bonds, with no energies: 5 s on 4 vCPUs (AMD EPYC).", "relaxations with a learned potential, and not DFT, 2 runs (192 to 197 atoms): 37 to 67 s each on one shared H100.", "checks of the proposed structures with the learned potential PET-MAD and D3(BJ), 2 runs (197 atoms): 70 to 644 s each on 8 vCPUs (AMD EPYC).", "r²SCAN+rVV10 relaxation in our DFT code, with the learned potential PET-MAD choosing the steps, 10 runs (180 to 197 atoms): 51 to 536 s each on 16 vCPUs (AMD EPYC, Intel Xeon).", "r²SCAN+rVV10 single point in our DFT code, with a search for lower electronic states, 13 runs (180 to 197 atoms): 71 to 595 s each on 16 vCPUs (AMD EPYC, AMD EPYC 9755, Intel Xeon).", "r²SCAN+rVV10 relaxation of a molecule in our DFT code, with the learned potential PET-MAD choosing the steps, 3 runs (5 to 17 atoms): 13 to 19 s each on 8 vCPUs (AMD EPYC).", "r²SCAN+rVV10 single point of a molecule in our DFT code, with a search for lower electronic states, 3 runs (5 to 17 atoms): 17 to 68 s each on 8 vCPUs (AMD EPYC, Intel Xeon).", "r²SCAN+rVV10 search for saddles and their ends in our DFT code, with the learned potential PET-MAD choosing the steps (197 atoms): 8,821 s on 16 vCPUs (Intel Xeon).", "search for the lowest product with the learned potential PET-MAD and D3(BJ) (197 atoms): 1,218 s on 16 vCPUs (AMD EPYC).", "rev-vdW-DF2 single point of a molecule in our DFT code, with a search for lower electronic states, 2 runs (5 to 17 atoms): 11 to 75 s each on 8 vCPUs (AMD EPYC, Intel Xeon).", "RPBE single point of a molecule in our DFT code, with a search for lower electronic states, 2 runs (5 to 17 atoms): 7 to 31 s each on 8 vCPUs (AMD EPYC, Intel Xeon).", "HSE06-D3(BJ) single point of a molecule in our DFT code, with a search for lower electronic states, 2 runs (5 to 17 atoms): 12 to 87 s each on 8 vCPUs (AMD EPYC, Intel Xeon).", "ωB97M-V single point of a molecule in our DFT code, with a search for lower electronic states, 2 runs (5 to 17 atoms): 30 to 442 s each on 8 vCPUs (AMD EPYC, Intel Xeon).", "rev-vdW-DF2 single point in our DFT code, with a search for lower electronic states (180 atoms): 87 s on 16 vCPUs (AMD EPYC).", "RPBE single point in our DFT code, with a search for lower electronic states (180 atoms): 76 s on 16 vCPUs (AMD EPYC).", "HSE06-D3(BJ) single point in our DFT code, with a search for lower electronic states (180 atoms): 20 s on one H200.", "ωB97M-V single point in our DFT code, with a search for lower electronic states (180 atoms): 34 s on one H100.", "rev-vdW-DF2 single points on 4 structures in our DFT code, with a search for lower electronic states (197 atoms): 747 s on 16 vCPUs (Intel Xeon).", "RPBE single points on 4 structures in our DFT code, with a search for lower electronic states (197 atoms): 372 s on 16 vCPUs (AMD EPYC).", "HSE06-D3(BJ) single points on 4 structures in our DFT code, with a search for lower electronic states (197 atoms): 81 s on one H100.", "ωB97M-V single points on 4 structures in our DFT code, with a search for lower electronic states (197 atoms): 152 s on one H100.", "r²SCAN+rVV10 force constants by finite differences in our DFT code, 5 runs (180 to 197 atoms): 313 to 1,374 s each on 16 vCPUs (AMD EPYC, Intel Xeon).", "r²SCAN+rVV10 force constants by finite differences in our DFT code, 2 runs (5 to 17 atoms): 54 to 524 s each on 8 vCPUs (AMD EPYC, Intel Xeon)."]}